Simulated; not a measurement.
{"step": "SiCl2OC(CH3)(CHC(CH3)(O))* → SiClOC(CH3)(CHC(CH3)(O))* + Cl*", "face": "PtSi(011)", "about": "Part of a network of reactions for the thermal atomic layer deposition of PtSi on itself. The slab was cut from the crystal at rev-vdW-DF2's lattice (a = 5.657, b = 3.626, c = 5.967 Å), and is 8.2 Å thick, with its lowest 50% of atoms held and Si outermost. In rev-vdW-DF2 it had the lowest surface energy of 37 endings of 9 low-index faces that aren't polar, each in its smallest cell, at chemical potentials midway between those of the film's equilibria with its two neighbouring solids. In rev-vdW-DF2's tests of this slab with Cl, CO and an adatom, a finer k-mesh than the energies' moved an energy of adsorption by up to 0.02 eV (1.4%), and more held layers by 0.11 eV (9.7%), where the percentages are of those energies' mean size.", "method": "Plane-wave PAW DFT in our DFT code. rev-vdW-DF2 made the structures and vibrations, from starts that learned potentials proposed, and r²SCAN+rVV10, optB88-vdW and RPBE are single points on those structures. optB88-vdW is close kin to rev-vdW-DF2, so their agreement shows little, and RPBE has no dispersion, so it binds large fragments too weakly. A star marks what is adsorbed. Each fragment is alone in its cell on a clean face, where a film that grows is crowded and rough. Energies are electronic, with no zero-point energy unless they say so. The slab is Pt48Si48, with its lowest 48 atoms held, in a cell of 1.58 nm² by 25 Å, with a dipole correction. Its k-mesh is 2×2 shifted for structures and 2×2 shifted for energies, which are extrapolated from a Gaussian smearing of 0.2 eV. Each energy had a search for lower electronic states. rev-vdW-DF2's also tested for a magnet, and the other methods have spin only where it found one. Wavenumbers are with the slab held still, so by the reduced mass the stretch of a bond to one of its atoms is too low, by up to about half where that atom is much the lighter. Reactants and products are each at their lowest found, and apart, from runs that aren't among those timed here. Atoms count as bonded within 1.22 times the sum of their covalent radii plus 0.1 Å, and hollows of different stacking aren't told apart.", "search": "The learned potential PET-MAD began 18 scans and 40 guesses with the bonds half made, and refined the lowest, which it also tried at 24 other places. Another learned potential climbed from 32 copies of the lowest tops. A second search began from a low pose of SiCl2OC(CH3)(CHC(CH3)(O))* that DFT had relaxed, and DFT also tried pulling that apart. DFT tried 2 of the lowest paths, and a lower one may exist. Moves between sites and conformers are taken to be faster than the step. One calculator jumped between all these structures, which is the likely cause of any warning on its trajectory's energy.", "known_errors": ["Against 15 barriers of small molecules on Ru, Rh, Ir and NiAl, derived from measurements (three are those of functionals that match molecular beams, one of them RPBE), the mean absolute error was 0.41 eV (46% of the mean size) in rev-vdW-DF2, 0.50 (55%) in r²SCAN+rVV10, 0.35 (39%) in optB88-vdW and 0.16 (18%) in RPBE. On average rev-vdW-DF2 put the 7 from the gas 0.56 eV (77%) too low, the 5 splittings on the surface 0.29 eV (31%) too low and the 3 recombinations 0.28 eV (22%) too high. In rev-vdW-DF2, 29 differences between them of over 0.2 eV (0.87 on average) were 58% off, and 86% had the right sign. So rev-vdW-DF2 missed our pass mark (0.2 eV and 25%, with differences under 50% off and 85% right in sign). RPBE met it. Trends between faces are barely tested. No measured case had a halogen, a precursor or a large ligand, or was on Mo or a silicide.", "A random 162 steps were searched again on PET-MAD alone, about three times as hard and from another seed. In rev-vdW-DF2 its top was over 0.1 eV lower (about 14% of a typical barrier) in 24, and that much higher in 11. Only 10 of the lower ones were converged saddles that lead to the products, and those were at most 0.5 eV lower.", "As a test of the program alone, VASP made r²SCAN+rVV10 single points on the same structures for 1099 steps of smaller fragments without spin. Its barriers differed from our DFT code's by a mean 0.004 eV (0.6% of their mean size), and by at most 0.03."], "outcome": "The top is a saddle that was converged on DFT's forces, with a negative curvature along its mode. DFT relaxations from its two sides gave the structures before and after it. Those could stop at 0.05 eV/Å, so either may be a shelf and no true minimum.", "top_above_the_reactants_eV": {"rev-vdW-DF2": 0.4, "r²SCAN+rVV10": 0.49, "optB88-vdW": 0.46, "RPBE": 0.53, "range": "0.13 eV, 28% of their mean size (0.09 eV without RPBE)"}, "reaction_energy_eV": {"rev-vdW-DF2": -0.35, "r²SCAN+rVV10": -0.44, "optB88-vdW": -0.27, "RPBE": -0.32, "range": "0.17 eV, 49% of their mean size (0.17 eV without RPBE)", "signs": "agree"}, "rates": {"about": "By transition-state theory, at kT/h over the highest in free energy of the top and the two sides, with no tunnelling, diffusion or count of equivalent paths. Where two fragments meet, a constant is per site, and is to be multiplied by both coverages. The adsorbate's atoms vibrate harmonically on a rigid slab, with imaginary modes and those under 50 cm⁻¹ raised to that, which understates the entropy of what is loosely bound.", "°C": [200, 300, 400], "forward": {"rev-vdW-DF2_zero_point_change_to_the_top_eV": -0.02, "rev-vdW-DF2_prefactor_over_the_top_at_300_°C_per_s": "3.0e+12", "log10_rate_constant_per_s": {"rev-vdW-DF2": [8.4, 9.1, 9.6], "r²SCAN+rVV10": [7.4, 8.3, 9.0], "optB88-vdW": [7.7, 8.6, 9.2], "RPBE": [7.0, 8.0, 8.7], "range": [1.4, 1.1, 0.9], "range_without_RPBE": [1.0, 0.8, 0.6]}}, "backward": {"rev-vdW-DF2_zero_point_change_to_the_top_eV": -0.01, "rev-vdW-DF2_prefactor_over_the_top_at_300_°C_per_s": "2.2e+12", "log10_rate_constant_per_s": {"rev-vdW-DF2": [4.5, 5.9, 6.8], "r²SCAN+rVV10": [2.6, 4.3, 5.5], "optB88-vdW": [4.7, 6.0, 7.0], "RPBE": [3.4, 5.0, 6.1], "range": [2.1, 1.7, 1.5], "range_without_RPBE": [2.1, 1.7, 1.5]}}}, "in_rev-vdW-DF2": {"apart": {"SiCl2OC(CH3)(CHC(CH3)(O))*": "O to 1 Si; C to 1 Si; Si to 1 Si", "SiClOC(CH3)(CHC(CH3)(O))*": "O to 1 Si; C to 1 Si; Si to 1 Pt and 1 Si", "Cl*": "Cl to 1 Si"}, "along_the_path": {"before": {"eV_against_the_top_on_the_structures_mesh": -0.08, "parting_Si15–Cl16_Å": 2.3, "bonded": "O to 1 Si; C to 1 Si; Si to 1 Pt; Cl to 1 Si"}, "top": {"eV_against_the_top_on_the_structures_mesh": 0.0, "parting_Si15–Cl16_Å": 2.88, "bonded": "O to 1 Si; C to 1 Si; Si to 1 Pt; Cl to 1 Si"}, "after": {"eV_against_the_top_on_the_structures_mesh": -0.47, "parting_Si15–Cl16_Å": 4.15, "bonded": "O to 1 Si; C to 1 Si; Si to 1 Pt and 1 Si; Cl to 1 Si"}}, "at_the_top": {"bonds_to_the_slab_Å": {"O6–Si(s)": [1.67], "C9–Si(s)": [1.97], "Si15–Pt(s)": [2.33], "Cl16–Si(s)": [2.14]}, "own_bonds_Å": {"C1–C5": 1.5, "C5–O6": 1.38, "C5–C7": 1.35, "C7–C9": 1.51, "C9–C10": 1.53, "C9–O14": 1.48, "O14–Si15": 1.64, "Si15–Cl17": 2.06}, "bader_charge_e": -1.52, "bader_charges_e": {"C1": 0.04, "C5": 0.49, "O6": -1.36, "C7": -0.01, "C9": -0.15, "C10": 0.02, "O14": -1.29, "Si15": 2.04, "Cl16": -0.69, "Cl17": -0.72}, "work_function_eV": {"clean": 5.07, "with_it": 4.77}, "d_band_centre_of_the_bonded_atoms_when_clean_eV": -3.52, "largest_move_of_a_slab_atom_Å": 0.22, "wavenumbers_cm-1": "60i 51 66 74 79 113 125 130 138 178 196 228 241 257 279 292 304 323 390 427 487 531 554 611 636 711 807 872 878 940 993 1022 1029 1067 1129 1171 1336 1355 1360 1415 1418 1428 1431 1629 2921 2924 2982 3001 3004 3043 3055", "structure_Å": "C1 0.00 0.00 3.12; H2 0.40 -0.87 3.66; H3 -0.50 0.68 3.82; H4 -0.75 -0.39 2.40; C5 1.10 0.68 2.36; O6 1.77 -0.19 1.53; C7 1.39 1.99 2.51; H8 0.75 2.49 3.24; C9 2.42 2.91 1.91; C10 2.13 4.33 2.40; H11 1.13 4.66 2.07; H12 2.87 5.05 2.02; H13 2.16 4.34 3.50; O14 3.77 2.57 2.41; Si15 5.13 2.85 1.52; Cl16 6.58 0.38 1.85; Cl17 6.53 3.57 2.85; Si(s) 1.38 -0.33 -0.09; Si(s) 2.48 2.96 -0.06; Pt(s) 4.84 3.24 -0.75; Si(s) 7.31 0.05 -0.14"}}, "run_times": ["a search for a fragment's poses with the learned potential PET-MAD (113 atoms): 1,041 s on 16 vCPUs (AMD EPYC).", "a search for a step's saddles with the learned potential PET-MAD, 2 runs (113 atoms): 735 to 2,013 s each on 16 vCPUs (Intel Xeon).", "rev-vdW-DF2 search for a saddle and its ends in our DFT code, with the learned potential PET-MAD choosing the steps, 3 runs (113 atoms): 784 to 4,734 s each on 16 vCPUs (AMD EPYC).", "rev-vdW-DF2 relaxation of a slab in our DFT code (96 atoms): 43 s on 16 vCPUs (AMD EPYC).", "rev-vdW-DF2 single point on a slab in our DFT code, with a search for lower electronic states, 3 runs (96 to 113 atoms): 25 to 295 s each on 16 vCPUs (AMD EPYC).", "r²SCAN+rVV10 single point on a slab in our DFT code, with a search for lower electronic states, 2 runs (96 to 113 atoms): 137 to 179 s each on 16 vCPUs (AMD EPYC).", "optB88-vdW single point on a slab in our DFT code, with a search for lower electronic states, 2 runs (96 to 113 atoms): 42 to 181 s each on 16 vCPUs (AMD EPYC, Intel Xeon).", "RPBE single point on a slab in our DFT code, with a search for lower electronic states, 2 runs (96 to 113 atoms): 25 to 30 s each on 16 vCPUs (AMD EPYC).", "searches for saddles and their ends with a learned potential, and not DFT (113 atoms): 25 s on one shared H100.", "rev-vdW-DF2 force constants of an adsorbate by finite differences in our DFT code, 3 runs (113 atoms): 907 to 3,195 s each on 16 vCPUs (AMD EPYC, Intel Xeon)."]}